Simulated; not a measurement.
{"formula": "CaGa2O4", "space_group": "Pna2_1", "property": "the electronic and static permittivities, Born charges and optical vibrations at Γ", "method": {"name": "the dielectric response, starting from the crystal as relaxed in r²SCANh", "program": "our DFT code", "run_in": "r²SCANh", "by_quantity": ["birefringence: r²SCANh, of the electrons alone, at long wavelengths; in size", "refractive index: r²SCANh, of the electrons alone, at long wavelengths"], "in_general": "Perturbation theory gives the electronic permittivity and, except in most magnets, the Born charges. Where it can't take the ground state's functional, another stands in. Harmonic vibrations give the ions' part. Against measurements, r²SCAN's electronic permittivity was typically 5% off (HSE06's 2%), at worst 31% high or 66% low, and the top frequency 3%. Across 120 crystals, r²SCAN's static permittivity was typically 4% off below 20, and 21% above. Our DFT code gives the electrons' response and force constants. A repeat uses VASP. Our own scripts take slopes where runs give only forces or Berry phases, impose symmetry and sum rules, find the modes, and apply Gonze and Lee's formulas.", "caveats": ["Our DFT code calculated the response to a field and the vibrations at Γ by perturbation theory in r²SCANh, for the relaxed crystal. The force constants come from a coarser k-mesh than usual, and are corrected by the change that r²SCAN shows between the two. The field's k-mesh was a little too coarse. So the response is corrected by two thirds of the change that r²SCAN shows from that mesh to a converged one, since HSE06's electronic permittivity changed by about that share in our tests.", "Those differ slightly, which adds to the error of any difference between the runs, and can by itself fail a check."]}, "values": {"electronic_permittivity": 3.16, "static_permittivity": 11.2, "refractive_index": 1.777, "birefringence": 0.041, "lowest_optical_vibration_at_Γ_in_cm⁻¹": 58, "highest_vibration_at_Γ_without_the_longitudinal_shift_in_cm⁻¹": 779, "highest_vibration_at_Γ_with_the_longitudinal_shift_in_cm⁻¹": 808}, "structure": {"cell": {"a": 10.307, "b": 7.717, "c": 9.118}, "sites": [["Ca", "4a", 0.1142, 0.0031, 0], ["Ca", "4a", 0.1797, 0.4936, 0.048], ["Ga", "4a", 0.0939, 0.6852, 0.6715], ["Ga", "4a", 0.1164, 0.284, 0.6726], ["Ga", "4a", 0.1291, 0.6918, 0.3446], ["Ga", "4a", 0.1518, 0.24, 0.3455], ["O", "4a", 0.0315, 0.4766, 0.6084], ["O", "4a", 0.042, 0.2402, 0.8521], ["O", "4a", 0.0471, 0.1736, 0.1943], ["O", "4a", 0.092, 0.1348, 0.5154], ["O", "4a", 0.1801, 0.6578, 0.8436], ["O", "4a", 0.1967, 0.4706, 0.3197], ["O", "4a", 0.2053, 0.7459, 0.5221], ["O", "4a", 0.204, 0.7941, 0.1791]], "relaxed_in": "r²SCANh", "starting_structure": "a measured one from the Crystallography Open Database"}, "notes_on_the_results": {"notes": ["Our DFT code calculated the response to a field and the vibrations at Γ by perturbation theory in r²SCANh, for the relaxed crystal. The force constants come from a coarser k-mesh than usual, and are corrected by the change that r²SCAN shows between the two. The field's k-mesh was a little too coarse. So the response is corrected by two thirds of the change that r²SCAN shows from that mesh to a converged one, since HSE06's electronic permittivity changed by about that share in our tests. Uncorrected, its mean is 3.14.", "Electronic permittivity ε∞, with the ions held: 3.20 along a, 3.07 along b and 3.21 along c, with a mean of 3.16. Well below the gap and above the vibrations, the mean gives a refractive index of 1.777, and the birefringence is 0.041.", "Born charges in e, as means over directions, with their range over an element's sites: Ca +2.37 to +2.47, Ga +2.64 to +2.78, O −1.98 to −1.93.", "Static permittivity, with the ions free and the cell held: 10.4 along a, 12.2 along b and 11.0 along c, with a mean of 11.2. Of the 8.02 that the ions add to the mean, 1.05 comes from the vibration at 102 cm⁻¹ (kinetic energy 36% Ca, 34% O and 31% Ga). The lowest vibration that adds 0.1 or more is at 58 cm⁻¹ (55% Ga, 29% O and 17% Ca), and adds 0.20. The polar vibrations' mean frequency, weighted by what each adds and taken over inverse squares, is 141 cm⁻¹.", "Optical vibrations at Γ, without the longitudinal shift, run from 58 to 779 cm⁻¹, and number 165. The lowest one's kinetic energy is 55% Ga, 29% O and 17% Ca, and the highest one's 92% O. With the field that a long polar wave brings, the highest frequency in any direction is 808 cm⁻¹."]}, "run_times": {"this_calculation": ["Our DFT code, r²SCANh DFPT Γ-point phonons with their ground state (56 atoms, 8 k-points): 7.8 h on 32 vCPUs (Intel Xeon).", "Our DFT code, r²SCAN DFPT Γ-point phonons with their ground state, 2 runs (56 atoms): 7 s (8 k-points) and 13 s (3×3×3 k-mesh) on one H100 GPU.", "Our DFT code, r²SCANh single point (56 atoms, 4 k-points): 24 s on 16 vCPUs (AMD EPYC).", "Our DFT code, r²SCANh DFPT permittivity and Born charges with their ground state (56 atoms, 4 k-points): 9.0 min on 32 vCPUs (AMD EPYC).", "Our DFT code, r²SCAN DFPT permittivity and Born charges with their ground state (56 atoms, 4 k-points): 14 min on 4 vCPUs (Intel Xeon 6975P-C).", "Our DFT code, r²SCAN DFPT permittivity and Born charges with their ground state (56 atoms, 3×3×3 k-mesh, further k-points of its own for the field's response): 5 s on one H100 GPU.", "Together these used 255 vCPU-hours and 25 s of an H100."]}}